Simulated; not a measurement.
{"material": "amorphous SiO₂/largely crystalline HfO₂ with an oxide layer of 75% Zr and 25% La", "family": "dipole layers between amorphous silica and largely crystalline hafnia", "design": {"dopant": "La", "codopant": "Zr", "share": 75}, "added_cations_1e14_per_cm2": {"La": 1.81, "Zr": 5.44}, "method": "Learned potentials made this structure. NEP89 quenched the two films, and PET-MAD relaxed them, and then, with every mass set to 25 u, melted the middle of the stack at 5000 K, held it at 3200 K for 4.5 ps, cooled it to 1400 K in 9 ps and then to 100 K, and relaxed it. r²SCAN at 500 eV (PAW, Γ point, dipole correction) then relaxed it for up to 12 steps, towards 0.12 eV/Å. Atoms tagged 0 stayed where the potentials put them, and those tagged 2 moved as one body. The undoped stacks' and crystalline oxides' values were calculated beforehand in the DFT code, with the same PAW files. A threshold shift is the vacuum step of a blank, which is the same stack with a layer of HfO₂, less this stack's.", "check_against_measurements": "This method missed its check: for six elements, differences between mean shifts were 0.32 V off, where 0.25 was allowed and predicting no change gives 0.44. That supports a large change's direction, and not its size. The other quantities are unchecked. No measured shift was compared for Zr.", "limits": "There is no silicon channel, gate metal or fixed charge, and the layer was put at the interface by hand. The potentials have no explicit long-range electrostatics. PET-MAD's energies favour large dipoles more than r²SCAN's do, so it probably exaggerates differences between layers. The slab's free faces can set its gap. The melt's height is fixed by an assumed volume for each oxide, which the added thickness mostly repeats.", "note": "This is one small glass. Its step scatters from glass to glass by 0.6 to 1.2 V, depending on the layer, so only the mean of many is a prediction. A state's shares are as the DFT code divides it among the atoms, and another division would give other shares.", "zero_of_the_shifts": "The blank only adds HfO₂ to HfO₂, which should shift nothing, yet its vacuum step lies 0.26 ± 0.05 V from that of the stack with no layer, for an unknown cause. So the zero of these shifts is unsure by about that much, and those from the blank were mostly more negative than the measured ones. This layer's mean shift is negative from the blank and positive from the stack with no layer, so the calculation doesn't show which way it moves a threshold.", "threshold_shift_of_all_cells_V": {"mean": -0.254, "standard_error": 0.067, "cells": 128, "mean_from_the_stack_with_no_layer": 0.01}, "r2SCAN": {"vacuum_step_hafnia_less_silica_eV": -1.329, "slab_gap_eV": 4.318, "highest_filled_state_shares": {"O": 0.94, "Si": 0.0, "Hf": 0.05, "La": 0.0, "Zr": 0.0}, "lowest_empty_state_shares": {"O": 0.39, "Si": 0.0, "Hf": 0.6, "La": 0.0, "Zr": 0.01}, "threshold_shift_V": -0.23, "largest_force_left_eV_per_angstrom": 0.105, "dopants": {"La": {"effective_coordination_number": 4.79, "oxygen_bond_angstrom": 2.409, "share_of_its_oxygens_on_Si": 0.58, "share_of_its_oxygens_on_Hf": 0.25}, "Zr": {"effective_coordination_number": 4.59, "oxygen_bond_angstrom": 2.028, "share_of_its_oxygens_on_Si": 0.41, "share_of_its_oxygens_on_Hf": 0.45}}, "Si_O_Si_bridges": 42, "oxygens_on_one_Si": 12, "O_O_bonds": 0}, "structure_from_the_learned_potentials": {"cell_angstrom": [10.5, 10.5, 29.0], "elements": "O O Si O O O O Si Si O O Si O O O Si O O Si Si Si O O Si O O O Si O O Si Si O O O O O Si Si O O O Si Si O O Si O O Si O O O O O O O O O Si O Si Si O O O O Si Si O O Si O Hf O Hf O Hf Hf O O Hf Hf O O O O Hf O O O O O O O Hf O Hf O Hf O Hf O O Hf O O Hf O O O Hf O Hf O O O O O Hf O O O Hf O O O O Hf Hf O Hf Hf Hf O O O Hf O O O O O Hf La Zr La O O Zr O O Zr O O O Zr Zr O O O Zr O O O O O", "tags": "01110100010100111001001000001100110001001010111011101010000110101111011111221112112122221122211211111212211122222222111112111212122112122221122211111111111111111111111", "positions_angstrom": [[2.293, 9.936, 7.021], [7.905, 0.597, 9.36], [8.461, 8.589, 11.163], [2.996, 5.337, 10.648], [10.026, 10.475, 7.226], [9.404, 7.37, 11.686], [7.614, 9.796, 5.917], [3.198, 8.731, 6.427], [0.568, 2.601, 8.494], [2.439, 3.759, 12.668], [9.346, 1.275, 5.129], [1.249, 10.265, 13.608], [1.461, 1.271, 8.502], [9.196, 4.045, 5.261], [3.407, 6.046, 13.332], [6.454, 6.964, 9.487], [7.495, 8.937, 12.415], [6.15, 9.936, 8.073], [1.002, 10.329, 7.921], [4.748, 9.11, 10.968], [3.392, 6.002, 7.303], [3.493, 7.612, 7.579], [6.267, 6.529, 13.302], [0.441, 7.893, 5.626], [5.853, 1.203, 6.111], [0.282, 7.858, 7.268], [1.754, 5.787, 7.369], [6.083, 5.442, 6.568], [6.605, 5.821, 10.612], [5.515, 0.062, 10.528], [0.398, 6.431, 8.078], [9.341, 2.633, 6.05], [5.169, 7.884, 9.996], [3.622, 2.816, 10.143], [2.081, 8.043, 5.354], [0.166, 2.857, 6.952], [4.703, 9.292, 5.945], [2.987, 4.127, 9.511], [6.062, 10.117, 6.456], [10.09, 9.16, 5.045], [5.024, 4.46, 12.124], [6.029, 2.026, 8.572], [0.879, 4.312, 13.073], [9.2, 10.286, 5.821], [0.988, 9.44, 9.311], [1.425, 3.826, 9.09], [1.626, 9.292, 10.785], [9.614, 5.577, 7.483], [9.409, 9.899, 10.848], [3.473, 4.969, 12.15], [9.955, 2.088, 9.639], [6.267, 6.156, 8.011], [0.882, 5.391, 14.246], [4.55, 5.86, 6.102], [1.234, 10.433, 11.938], [10.116, 6.56, 5.115], [7.469, 5.895, 5.795], [5.995, 3.833, 6.572], [8.076, 2.392, 7.03], [6.342, 0.557, 9.195], [3.224, 9.616, 10.611], [9.087, 5.544, 5.906], [9.037, 0.968, 10.414], [3.85, 4.76, 8.273], [1.446, 7.812, 11.402], [0.423, 5.204, 11.793], [7.71, 8.005, 9.786], [0.278, 6.689, 11.208], [6.465, 2.39, 7.054], [8.373, 1.627, 11.712], [0.253, 6.498, 9.618], [6.405, 5.398, 12.159], [6.359, 4.833, 20.246], [8.23, 0.265, 19.828], [4.706, 0.503, 21.945], [8.198, 1.764, 23.524], [0.121, 7.184, 16.7], [1.088, 5.898, 19.867], [3.049, 3.452, 18.002], [6.444, 2.916, 23.953], [2.768, 8.813, 16.542], [6.543, 8.515, 17.663], [9.944, 4.35, 22.422], [10.047, 4.419, 20.274], [4.705, 5.752, 21.94], [9.951, 0.474, 23.898], [1.195, 0.508, 21.941], [4.7, 7.012, 23.522], [4.892, 9.978, 18.167], [6.759, 1.745, 19.801], [9.954, 8.165, 23.951], [8.201, 8.48, 22.138], [4.703, 8.479, 22.133], [9.944, 1.436, 17.056], [4.789, 4.671, 18.151], [4.699, 1.764, 23.524], [7.355, 8.433, 15.799], [4.541, 5.918, 19.729], [6.466, 9.731, 20.347], [6.321, 3.294, 18.598], [5.376, 3.879, 14.947], [1.196, 1.765, 23.523], [6.306, 2.167, 17.004], [1.195, 3.232, 22.132], [1.197, 7.015, 23.518], [2.654, 7.176, 19.612], [1.563, 2.239, 18.813], [10.146, 3.123, 18.329], [6.455, 0.474, 23.896], [4.698, 3.226, 22.13], [2.947, 5.723, 23.884], [9.951, 9.602, 22.425], [8.194, 5.758, 21.941], [2.946, 4.345, 22.419], [8.195, 3.231, 22.134], [1.19, 5.756, 21.938], [8.241, 4.09, 18.449], [2.981, 4.652, 20.207], [7.389, 7.009, 18.584], [6.381, 8.459, 14.029], [4.835, 7.542, 15.209], [2.948, 8.162, 23.95], [4.368, 2.362, 19.132], [4.958, 0.599, 19.834], [9.936, 9.778, 20.378], [6.449, 5.723, 23.897], [9.961, 6.926, 19.637], [6.448, 8.164, 23.955], [3.162, 8.811, 18.464], [6.454, 9.598, 22.427], [8.206, 0.507, 21.943], [0.999, 0.532, 19.805], [8.349, 5.74, 19.743], [6.447, 4.349, 22.424], [4.752, 8.949, 12.581], [9.946, 2.916, 23.951], [2.948, 0.473, 23.892], [8.2, 7.012, 23.526], [2.947, 2.914, 23.949], [4.822, 7.481, 18.448], [9.7, 1.678, 19.685], [1.2, 8.482, 22.128], [9.945, 5.724, 23.894], [2.951, 9.598, 22.424], [10.073, 9.31, 16.714], [9.782, 2.144, 15.189], [3.554, 1.486, 11.9], [7.882, 2.014, 14.729], [2.671, 0.513, 13.992], [7.2, 2.527, 12.978], [7.583, 4.392, 12.552], [10.493, 0.296, 14.482], [0.869, 5.513, 16.191], [3.47, 2.314, 16.445], [1.224, 9.713, 18.37], [5.383, 1.778, 13.23], [5.136, 1.85, 15.479], [4.39, 5.554, 15.021], [8.06, 9.777, 18.093], [1.577, 8.752, 14.036], [1.175, 4.69, 18.187], [3.481, 9.087, 14.783], [3.038, 10.146, 20.183], [5.232, 10.187, 14.994], [10.142, 3.865, 16.3], [0.07, 3.003, 13.487], [2.912, 5.114, 16.295]]}, "structure_after_r2SCAN": {"cell_angstrom": [10.5, 10.5, 29.0], "elements": "O O Si O O O O Si Si O O Si O O O Si O O Si Si Si O O Si O O O Si O O Si Si O O O O O Si Si O O O Si Si O O Si O O Si O O O O O O O O O Si O Si Si O O O O Si Si O O Si O Hf O Hf O Hf Hf O O Hf Hf O O O O Hf O O O O O O O Hf O Hf O Hf O Hf O O Hf O O Hf O O O Hf O Hf O O O O O Hf O O O Hf O O O O Hf Hf O Hf Hf Hf O O O Hf O O O O O Hf La Zr La O O Zr O O Zr O O O Zr Zr O O O Zr O O O O O", "tags": "01110100010100111001001000001100110001001010111011101010000110101111011111221112112122221122211211111212211122222222111112111212122112122221122211111111111111111111111", "positions_angstrom": [[2.293, 9.936, 7.021], [7.949, 0.59, 9.29], [8.573, 8.64, 11.07], [3.166, 5.311, 10.632], [10.026, 10.475, 7.226], [9.523, 7.439, 11.65], [7.614, 9.796, 5.917], [3.198, 8.731, 6.427], [0.568, 2.601, 8.494], [2.684, 3.726, 12.588], [9.346, 1.275, 5.129], [1.401, 10.216, 13.527], [1.461, 1.271, 8.502], [9.196, 4.045, 5.261], [3.741, 5.969, 13.275], [6.604, 6.995, 9.427], [7.552, 8.96, 12.274], [6.15, 9.936, 8.073], [1.002, 10.329, 7.921], [4.854, 9.074, 10.936], [3.392, 6.002, 7.303], [3.493, 7.612, 7.579], [6.493, 6.538, 13.222], [0.441, 7.893, 5.626], [5.853, 1.203, 6.111], [0.282, 7.858, 7.268], [1.754, 5.787, 7.369], [6.083, 5.442, 6.568], [6.885, 5.858, 10.522], [5.596, 0.042, 10.527], [0.398, 6.431, 8.078], [9.341, 2.633, 6.05], [5.315, 7.854, 9.99], [3.68, 2.776, 10.087], [2.081, 8.043, 5.354], [0.166, 2.857, 6.952], [4.703, 9.292, 5.945], [3.025, 4.097, 9.506], [6.062, 10.117, 6.456], [10.09, 9.16, 5.045], [5.338, 4.438, 11.997], [6.029, 2.026, 8.572], [1.128, 4.288, 12.983], [9.2, 10.286, 5.821], [1.038, 9.404, 9.285], [1.457, 3.809, 9.102], [1.755, 9.23, 10.712], [9.614, 5.577, 7.483], [9.478, 9.993, 10.828], [3.755, 4.91, 12.08], [9.951, 2.142, 9.626], [6.267, 6.156, 8.011], [1.228, 5.362, 14.149], [4.55, 5.86, 6.102], [1.387, 10.36, 11.871], [10.116, 6.56, 5.115], [7.469, 5.895, 5.795], [5.995, 3.833, 6.572], [8.076, 2.392, 7.03], [6.381, 0.562, 9.182], [3.342, 9.541, 10.497], [9.087, 5.544, 5.906], [9.021, 1.028, 10.386], [3.85, 4.76, 8.273], [1.58, 7.761, 11.353], [0.554, 5.193, 11.76], [7.858, 8.06, 9.668], [0.37, 6.68, 11.195], [6.465, 2.39, 7.054], [8.279, 1.713, 11.62], [0.276, 6.48, 9.612], [6.704, 5.448, 12.062], [6.883, 4.697, 20.105], [8.777, 0.137, 19.663], [5.254, 0.378, 21.783], [8.746, 1.64, 23.362], [0.512, 7.058, 16.663], [1.595, 5.789, 19.714], [3.54, 3.378, 17.903], [6.992, 2.791, 23.791], [3.1, 8.662, 16.411], [7.056, 8.439, 17.621], [10.492, 4.226, 22.26], [10.579, 4.285, 20.118], [5.254, 5.628, 21.777], [10.499, 0.349, 23.736], [1.743, 0.383, 21.778], [5.248, 6.887, 23.359], [5.378, 9.887, 17.992], [7.283, 1.603, 19.615], [10.502, 8.041, 23.789], [8.75, 8.356, 21.976], [5.251, 8.355, 21.97], [10.324, 1.384, 16.865], [5.313, 4.584, 17.988], [5.247, 1.64, 23.362], [7.634, 8.344, 15.698], [5.083, 5.808, 19.569], [6.998, 9.584, 20.151], [6.827, 3.179, 18.453], [5.861, 3.807, 14.731], [1.744, 1.641, 23.361], [6.75, 2.074, 16.865], [1.743, 3.107, 21.969], [1.745, 6.891, 23.356], [3.149, 7.06, 19.414], [2.059, 2.144, 18.651], [10.638, 3.015, 18.159], [7.003, 0.35, 23.734], [5.246, 3.102, 21.967], [3.496, 5.598, 23.721], [10.499, 9.478, 22.262], [8.742, 5.633, 21.778], [3.495, 4.221, 22.257], [8.744, 3.106, 21.971], [1.738, 5.631, 21.776], [8.741, 3.969, 18.309], [3.517, 4.544, 20.034], [7.873, 6.88, 18.493], [6.612, 8.483, 13.994], [5.087, 7.522, 15.062], [3.496, 8.038, 23.787], [4.873, 2.259, 19.008], [5.483, 0.488, 19.671], [10.486, 9.673, 20.224], [6.997, 5.598, 23.735], [10.464, 6.805, 19.588], [6.996, 8.04, 23.792], [3.652, 8.708, 18.307], [7.002, 9.473, 22.265], [8.754, 0.383, 21.78], [1.527, 0.457, 19.672], [8.866, 5.608, 19.603], [6.995, 4.225, 22.261], [4.807, 8.901, 12.542], [10.494, 2.792, 23.789], [3.496, 0.349, 23.729], [8.748, 6.888, 23.363], [3.495, 2.79, 23.787], [5.329, 7.4, 18.329], [10.22, 1.555, 19.501], [1.748, 8.358, 21.965], [10.493, 5.599, 23.731], [3.499, 9.474, 22.262], [10.68, 9.241, 16.529], [9.972, 2.136, 15.043], [3.673, 1.426, 11.837], [8.06, 1.99, 14.557], [2.825, 0.435, 13.922], [7.22, 2.703, 12.942], [7.906, 4.491, 12.478], [10.629, 0.28, 14.331], [1.305, 5.433, 16.088], [3.894, 2.244, 16.328], [1.749, 9.686, 18.222], [5.468, 1.752, 13.172], [5.524, 1.742, 15.37], [4.844, 5.498, 14.892], [8.647, 9.649, 17.931], [1.684, 8.721, 14.064], [1.669, 4.578, 18.037], [3.697, 9.01, 14.614], [3.573, 10.012, 20.036], [5.474, 10.123, 14.875], [10.548, 3.805, 16.164], [0.306, 2.975, 13.364], [3.372, 5.05, 16.148]]}, "run_times": ["melt and quench of 2 cells with the learned potential PET-MAD, 64 runs (167 atoms): 2,457 to 5,868 s each on 4 vCPUs (AMD EPYC, Intel Xeon).", "r²SCAN relaxation, 128 runs (167 atoms): 83 to 925 s each on 16 vCPUs (AMD EPYC, Intel Xeon).", "HSE06 single point, 4 runs (167 atoms): 431 to 597 s each on 16 vCPUs (AMD EPYC)."]}